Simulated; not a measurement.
{"formula": "NbFe4Al3", "space_group": "P4/mmm", "property": "Bader charges", "method": {"name": "r²SCAN, with Bader's analysis of the density", "program": "our DFT code", "known_error": "In our tests on over 100 crystals, our DFT code's and VASP's mean charges of an element differed by 0.01 e in the median, and by about 0.3 e at most, in perchlorates, where our DFT code's match a calculation with all the electrons."}, "notes": ["Sites are numbered by element in the order of the structure's list, and are given only where an element's atoms differ by 0.05 e or more.", "A Bader charge is not an oxidation state: in a salt it's usually smaller, and in an alloy it also counts how the atoms share the space.", "Our own script averages the atoms' charges, and gives any maximum of the density on a bond between two like atoms of a non-metal or metalloid to those atoms.", "Electrons between the atoms, as in an electride, count as an atom's unless the density has a maximum there.", "The remaining notes are on the crystal's structure and ground state.", "r²SCAN puts the magnetic metals Cr, Fe and Co too low in energy beside many of their compounds, so one that has been made can seem unstable, most of all where that element is among its competing phases.", "r²SCAN can give a metal moments that are too large, or that the real one lacks, and can choose the wrong order."], "structure": {"cell": {"a": 4.208, "c": 5.854}, "sites": [["Nb", "1a", 0, 0, 0], ["Fe", "4i", 0, 0.5, 0.2571], ["Al", "1b", 0, 0, 0.5], ["Al", "1c", 0.5, 0.5, 0], ["Al", "1d", 0.5, 0.5, 0.5]], "relaxed_in": "r²SCAN", "starting_structure": "a calculated one from the Alexandria database"}, "values": {"mean_charges_e": {"Nb": 0.8, "Fe": -1.21, "Al": 1.35}, "charges_of_unlike_sites_e": {"Al1": 1.48, "Al2": 1.22, "Al3": 1.34}, "mean_basin_volumes_Å3": {"Nb": 13.9, "Fe": 16.5, "Al": 7.9}}, "ground_state": {"method": "r²SCAN", "program": "our DFT code", "energy_above_hull_meV_per_atom": 97, "magnetic_order": "antiferromagnetic"}, "run_times": {"this_property": ["Our DFT code, r²SCAN single point with Bader charges (8 atoms, 864 k-points, spin-polarised): 2.1 min on 4 vCPUs (AMD EPYC)."]}}